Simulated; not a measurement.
{"formula": "Li2BaSnS4", "space_group": "I-42m", "property": "effective masses", "method": {"name": "r²SCAN without spin–orbit coupling or phonons, as the bare bands' conductivity masses, averaged over each edge's carriers at 300 K", "program": "The DFT code and BoltzTraP2 26.3.1", "known_error": "In our tests against HSE06 with spin–orbit coupling, r²SCAN's mean masses were 8% off for the electrons of 12 semiconductors and 13% off for the holes of nine, which were mostly too light."}, "notes": ["A carrier's mass is the harmonic mean over directions.", "The distance to the next band is the least at one k-point, among the states within 0.1 eV of the edge.", "Coordinates of k are in the reciprocal axes of the conventional cell.", "The remaining notes are on the crystal's structure and ground state.", "The gap in r²SCAN is typically 20 to 30% too narrow, by our tests."], "values": {"electron_mass_mₑ": 0.64, "electron_masses_by_direction_mₑ": {"in the ab plane": 0.67, "along c": 0.57}, "electron_density_of_states_mass_mₑ": 0.61, "effective_density_of_conduction_states_at_300_K_per_cm3": 1.2e+19, "conduction_bottom_at": "zone-boundary point k = (0, 0, 1)", "distance_to_the_next_conduction_band_eV": 1.57, "hole_mass_mₑ": 1.1, "hole_masses_by_direction_mₑ": {"in the ab plane": 0.92, "along c": 1.8}, "hole_density_of_states_mass_mₑ": 1.1, "effective_density_of_valence_states_at_300_K_per_cm3": 2.8e+19, "valence_top_at": "zone-boundary point k = (0, 0, 1)", "distance_to_the_next_valence_band_eV": 0.32}, "structure": {"cell": {"a": 6.8, "c": 8.296}, "sites": [["Li", "4d", 0, 0.5, 0.25], ["Ba", "2a", 0, 0, 0], ["Sn", "2b", 0, 0, 0.5], ["S", "8i", 0.2023, 0.2023, 0.3309]], "relaxed_in": "r²SCAN", "starting_structure": "a calculated one, made by putting other elements into a structure from the Materials Project or the Crystallography Open Database and relaxing it with the learned potential PET-OMat"}, "ground_state": {"method": "r²SCAN", "program": "dft", "energy_above_hull_meV_per_atom": 0, "magnetic_order": "none"}, "run_times": {"this_property": ["r²SCAN single point with band energies, 3 runs (8 atoms, 75 k-points): from 8 s (bands at 59 k-points) to 14 s (bands at 106 k-points) on 4 vCPUs, summing to 32 s.", "r²SCAN single point with band energies, 2 runs (8 atoms, 75 k-points, bands at 320 k-points): 6 to 8 s each on 16 vCPUs (AMD EPYC).", "BoltzTraP2, band interpolation and Boltzmann transport (8 atoms, 4 bands, 185 irreducible k-points): 6 s on 4 vCPUs (AMD EPYC).", "Together these used 6.3 vCPU-minutes."]}}